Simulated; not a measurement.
{"formula": "Fr2LiMoI6", "space_group": "Fm-3m", "property": "electric field gradients and quadrupole couplings", "method": {"name": "r²SCAN+U+rVV10 (U = 2.7 eV on Mo)", "program": "dft", "known_error": "In our tests on 74 crystals, none a known magnet or with a U, 83 quadrupole couplings lay typically 10% from the measured ones, but small ones can be far off, and in four salts with nearly degenerate d orbitals Fe's Mössbauer splittings were mostly 1.6 to 3 times too large."}, "notes": ["The gradients are for atoms at rest. Vzz is the tensor's principal value of largest size. A coupling is the size of eQVzz/h, for the isotope's tabulated quadrupole moment Q (Stone, IAEA, INDC(NDS)-0833, 2021).", "Spin–orbit coupling is left out, which can move the gradients at and beside I. In our tests it moved some heavy elements' by next to nothing, and Bi's in Bi₂Se₃ by over half.", "We haven't compared a gradient at Fr with measurement, so the known error doesn't cover it.", "The gradients are those of the magnetic state, whose order, uneven filling of the orbitals or slight distortion can give a site a gradient or an asymmetry that the structure's symmetry forbids. Where it makes a site's atoms differ, the largest is given. An NQR line leaves out the hyperfine field of that order, which would split it.", "The remaining notes are on the crystal's structure and ground state.", "Nearly all the compounds of Fr from which the hull is built are copies of like elements' compounds, so a missing competing phase is likelier than usual.", "r²SCAN+U+rVV10 can choose the wrong magnetic order, or give one to a crystal that really has none."], "caution": "The crystal's structure or ground state is in some doubt; see the notes after the results.", "structure": {"cell": {"a": 11.637}, "sites": [["Fr", "8c", 0.25, 0.25, 0.25], ["Li", "4a", 0, 0, 0], ["Mo", "4b", 0.5, 0.5, 0.5], ["I", "24e", 0.256, 0, 0]], "relaxed_in": "r²SCAN+U+rVV10 (U = 2.7 eV on Mo)", "starting_structure": "a guess, made by putting other elements into another crystal's structure, with its cell estimated from like compounds, by learned potentials and a fit to DFT's volumes"}, "values": {"sites": {"Fr": {"Vzz_1e21_V_per_m2": 0.015, "asymmetry": 0.0}, "Li": {"Vzz_1e21_V_per_m2": 0.0}, "Mo": {"Vzz_1e21_V_per_m2": -0.017, "asymmetry": 0.0, "isotope": "95Mo", "quadrupole_coupling_size_MHz": 0.009, "highest_NQR_line_MHz": 0.0027}, "I": {"Vzz_1e21_V_per_m2": 41.5, "asymmetry": 0.0, "Vzz_axis": "along ⟨100⟩ (along its bonds to Li and Mo)", "isotope": "127I", "quadrupole_coupling_size_MHz": 690, "highest_NQR_line_MHz": 207}}}, "ground_state": {"method": "r²SCAN+U+rVV10", "program": "dft", "energy_above_hull_meV_per_atom": 22, "magnetic_order": "antiferromagnetic"}, "notes_on_the_results": {"notes": ["Among the atoms of I, Vzz lies along 3 different directions.", "By Löwdin's projections, I's p orbital along the axis of Vzz holds 1.65 electrons, and the two across it 1.93 each on average. These counts move charge from anions to cations, so they compare only between sites with like neighbours, and to about 0.03 electron. In our tests such counts followed large changes of a gradient, but not always those of about 10%.", "The remaining notes are on the crystal's structure and ground state.", "The ground state's band edges weren't searched for again with spin–orbit coupling, so its gap with that may be too wide.", "The gap in r²SCAN+U+rVV10 may be too narrow, but a U on Mo or W can also open a gap in a crystal that is really a metal."]}, "run_times": {"this_property": ["r²SCAN+U+rVV10 single point with electric field gradients (20 atoms, 64 k-points, spin-polarised): 90 s on 16 vCPUs (Intel Xeon).", "r²SCAN+U+rVV10 single point (20 atoms, 64 k-points, spin-polarised): 98 s on 16 vCPUs (Intel Xeon).", "Together these used 50 vCPU-minutes."]}}